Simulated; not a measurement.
{"formula": "Cs2ZrMo3O12", "space_group": "C2/c", "property": "large polarons", "method": {"name": "r²SCAN, by Fröhlich's model and Feynman's solution of it, from the band masses, the Born charges and the vibrations at Γ", "program": "dft", "known_error": "In our tests on six simple semiconductors and halides, the electrons' coupling lay within 20% of the value that follows from measurements in five (listed by Devreese, arXiv:cond-mat/0004497) and was half of it in CuCl (whose measured phonon we took from memory), and holes, edges of d or f bands and compounds of Pb, Bi or Po weren't tested."}, "notes": ["Masses are in electron masses, at the polar phonons' energy from each band edge, and α is the Fröhlich coupling. The model leaves out short-range forces, which can trap a carrier whatever its α.", "Here k is in the reciprocal vectors of the cell that is given.", "The remaining notes are on the crystal's structure and ground state.", "In a wide-gap oxide of Ti, V, Nb, Ta, Mo or W, the gap in r²SCAN is typically 0 to 15% below the measured edge of absorption, by our tests."], "caution": "Some of these results are doubtful; see the notes after them.", "structure": {"cell": {"a": 19.447, "b": 6.986, "c": 10.843, "beta": 105.52}, "sites": [["Cs", "8f", 0.1663, 0.4656, 0.0644], ["Zr", "4a", 0, 0, 0], ["Mo", "4e", 0, 0.6111, 0.25], ["Mo", "8f", 0.1311, 0.0966, 0.3207], ["O", "8f", 0.011, 0.2427, 0.8924], ["O", "8f", 0.074, 0.4672, 0.2684], ["O", "8f", 0.077, 0.1404, 0.4316], ["O", "8f", 0.0814, 0.0972, 0.1525], ["O", "8f", 0.1665, 0.1296, 0.8548], ["O", "8f", 0.2036, 0.2484, 0.3471]], "relaxed_in": "r²SCAN", "starting_structure": "a calculated one from the Materials Cloud three-dimensional crystals database, as copied in the data set Massive Atomic Diversity"}, "values": {"electron_frohlich_coupling": null, "electron_polaron_binding_meV": null, "electron_polaron_mass_m_e": null, "hole_frohlich_coupling": null, "hole_polaron_binding_meV": null, "hole_polaron_mass_m_e": null, "mean_longitudinal_polar_phonon_meV": 42}, "ground_state": {"method": "r²SCAN", "program": "dft", "energy_above_hull_meV_per_atom": 0, "magnetic_order": "none"}, "notes_on_the_results": {"notes": ["ε∞ is 3.02 and ε₀ is 8.22, and 1/ε∞ − 1/ε₀, as a mean over directions, is 0.208. The longitudinal polar modes that screen most lie between 9 and 118 meV. One mean stands for them only roughly.", "Electrons, at the zone-boundary point k = (1, 0, 0): the conductivity mass is 1.9, and α uses ⟨√m⟩² = 2.8. Summed over the polar modes, α is 7.09, and with a mean phonon of 40 meV the length √(ħ/2mω) is 5.9 Å. The polaron is bound by 331 meV, and its mass is 250. With the band's anisotropy, the coupling is taken to add to the polaron's mass as α = 10.32 would in a round band. By direction and band, the masses run from about 0.73 to 13 or more, so one mass stands for them only roughly. The polaron's binding and mass are unsure, since so strongly coupled a carrier may well trap itself and hop, which a large polaron's model doesn't describe. None of these numbers for the electrons counts as a value, since in r²SCAN another valley at Γ, or a flat stretch of the band, lies within 0.05 eV of their edge, and the model leaves that out.", "Holes, at the zone-boundary point k = (0.5, 0.5, −0.5): the conductivity mass is 3.7, and α uses ⟨√m⟩² = 11, over 2 bands. Summed over the polar modes, α is 13.59, and with a mean phonon of 42 meV the length √(ħ/2mω) is 2.9 Å. The polaron is bound by 950 meV, and its mass is 960. With the band's anisotropy, the coupling is taken to add to the polaron's mass as α = 11.78 would in a round band. The bands' mixing, which is left out, would make the polaron heavier. By direction and band, the masses run from about 3.0 to 130 or more, so one mass stands for them only roughly. The polaron's binding and mass are unsure, since so strongly coupled a carrier may well trap itself and hop, which a large polaron's model doesn't describe. None of these numbers for the holes counts as a value, since in some directions their band turns back short of the energy at which its mass is fitted, which can make the conductivity mass several times too light, and since in r²SCAN another valley at the zone-boundary point k = (1, 0, 0), or a flat stretch of the band, lies within 0.05 eV of their edge, and the model leaves that out.", "The lowest vibration at Γ, at 22 cm⁻¹, is too near zero to tell whether the crystal would distort."]}, "run_times": {"this_property": ["r²SCAN DFPT Γ-point phonons, permittivity and Born charges with their ground state (36 atoms, 16 k-points, further k-points of its own for the field's response): 3.4 min on 16 vCPUs (Intel Xeon).", "r²SCAN single point with band energies, 7 runs (36 atoms, 16 k-points): from 8 s (bands at 5 k-points) to 63 s (bands at 105 k-points) on 16 vCPUs (Intel Xeon), summing to 3.0 min.", "Together these used 1.7 vCPU-hours."]}}